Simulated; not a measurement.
{"series": "Ions by the loss of OMe from GeH₃₋ₙ(OMe)ₙ, in the gas", "what_changes": "the number of H ligands that OMe replaces, n", "about": "These values are gathered from the members' own records, and the series may have further members that aren't given here. A pair of members is compared in the methods that have both. The methods disagree on it if two put it in opposite orders, each by more than any stated margin, and it's otherwise too close to tell if one is within that margin. Signs are counted likewise. A percentage is null where the mean size is within the margin. Agreement between methods doesn't show that they're right.", "quantities": [{"quantity": "the threshold at 0 K of dissociative attachment, with the electron on what is lost, in eV", "methods_and_checks": ["A threshold is the least energy that an electron has to bring for the parts at rest, with no barrier or resonance calculated, and a negative one means that the step gives out energy. Single points in PySCF, in a triple-zeta basis with diffuse functions (quadruple zeta for CCSD(T)), on ωB97X-D3(BJ) structures, with a shared spin–orbit shift and, unless the value is vertical, zero-point energy. A member may never have been made. Each ion has the lowest form that any start reached. Other isomers weren't searched for, and may lie lower. Thresholds of attachment aren't checked against measurements."], "members": [{"member": "e⁻ + GeH2(OMe) → GeH2 + OCH3⁻", "ωB97M-V": 1.05, "PBE0-D3(BJ)": 1.2, "r²SCAN-D4": 1.28, "B2GP-PLYP-D3(BJ)": 1.2, "CCSD(T)": 1.12}, {"member": "e⁻ + GeH(OMe)2 → GeH(OMe) + OCH3⁻", "ωB97M-V": 0.57, "PBE0-D3(BJ)": 0.7, "r²SCAN-D4": 0.77, "B2GP-PLYP-D3(BJ)": 0.7, "CCSD(T)": 0.64}, {"member": "e⁻ + Ge(OMe)3 → Ge(OMe)2 + OCH3⁻", "ωB97M-V": -0.08, "PBE0-D3(BJ)": 0.06, "r²SCAN-D4": 0.12, "B2GP-PLYP-D3(BJ)": 0.02, "CCSD(T)": 0.01}], "agreement": {"margin": 0.05, "all methods": {"on_each_member's_sign": {"agree": 2, "disagree": 1}, "on_each_pair's_order": {"agree": 3, "disagree": 0}}, "PBE0-D3(BJ) against ωB97M-V": {"on_each_member's_sign": {"agree": 2, "disagree": 1}, "on_each_pair's_order": {"agree": 3, "disagree": 0}, "mean_difference": 0.14, "mean_absolute_difference_as_percent_of_the_mean_size": 24.7, "mean_absolute_difference_in_changes_between_members_as_percent_of_their_mean_size": 1.8}, "r²SCAN-D4 against ωB97M-V": {"on_each_member's_sign": {"agree": 2, "disagree": 1}, "on_each_pair's_order": {"agree": 3, "disagree": 0}, "mean_difference": 0.21, "mean_absolute_difference_as_percent_of_the_mean_size": 37.1, "mean_absolute_difference_in_changes_between_members_as_percent_of_their_mean_size": 2.7}, "B2GP-PLYP-D3(BJ) against ωB97M-V": {"on_each_member's_sign": {"agree": 2, "disagree": 0, "too_close_to_tell": 1}, "on_each_pair's_order": {"agree": 3, "disagree": 0}, "mean_difference": 0.127, "mean_absolute_difference_as_percent_of_the_mean_size": 22.4, "mean_absolute_difference_in_changes_between_members_as_percent_of_their_mean_size": 4.4}, "CCSD(T) against ωB97M-V": {"on_each_member's_sign": {"agree": 2, "disagree": 0, "too_close_to_tell": 1}, "on_each_pair's_order": {"agree": 3, "disagree": 0}, "mean_difference": 0.0767, "mean_absolute_difference_as_percent_of_the_mean_size": 13.5, "mean_absolute_difference_in_changes_between_members_as_percent_of_their_mean_size": 1.8}}}, {"quantity": "the threshold at 0 K of dissociative ionisation, in eV", "methods_and_checks": ["A threshold is the least energy that an electron has to bring for the parts at rest, with no barrier or resonance calculated, and a negative one means that the step gives out energy. Single points in PySCF, in a triple-zeta basis with diffuse functions (quadruple zeta for CCSD(T)), on ωB97X-D3(BJ) structures, with a shared spin–orbit shift and, unless the value is vertical, zero-point energy. A member may never have been made. Each ion has the lowest form that any start reached. Other isomers weren't searched for, and may lie lower. The check that follows covers only the members that are marked as within it. On 16 measured thresholds of dissociative ionisation (of halomethanes, three hydrides and three carbonyls), ωB97M-V is off by a mean of 0.25 eV (2.1%), which passes the limit of 3% that was set beforehand, as do its trends."], "members": [{"member": "e⁻ + GeH2(OMe) → GeH2⁺ (as loosely held pieces) + OCH3 + 2 e⁻", "note": "GeH2⁺ has 2 stretched or broken Ge–H bonds (2.19 Å) and 1 new H–H contact at a bonding distance (0.77 Å). Without the long bonds, its pieces are Ge (Hirshfeld charge +0.82) and H2 (Hirshfeld charge +0.18). So this value isn't comparable with an intact ion's.", "ωB97M-V": 11.25, "PBE0-D3(BJ)": 11.37, "r²SCAN-D4": 11.57, "B2GP-PLYP-D3(BJ)": 11.45, "CCSD(T)": 11.55}, {"member": "e⁻ + GeH(OMe)2 → GeH(OMe)⁺ + OCH3 + 2 e⁻", "ωB97M-V": 10.8, "PBE0-D3(BJ)": 10.74, "r²SCAN-D4": 10.76, "B2GP-PLYP-D3(BJ)": 10.88, "CCSD(T)": 11.0}, {"member": "e⁻ + Ge(OMe)3 → Ge(OMe)2⁺ (rearranged) + OCH3 + 2 e⁻", "note": "Ge(OMe)2⁺ has 1 stretched or broken C–H bond (2.29 Å) and 1 new O–H contact at a bonding distance (0.98 Å). So this value isn't comparable with an intact ion's.", "ωB97M-V": 10.26, "PBE0-D3(BJ)": 10.23, "r²SCAN-D4": 10.33, "B2GP-PLYP-D3(BJ)": 10.43, "CCSD(T)": 10.56}], "agreement": {"margin": 0.05, "all methods": {"on_each_member's_sign": {"agree": 3, "disagree": 0}, "on_each_pair's_order": {"agree": 3, "disagree": 0}}, "PBE0-D3(BJ) against ωB97M-V": {"on_each_member's_sign": {"agree": 3, "disagree": 0}, "on_each_pair's_order": {"agree": 3, "disagree": 0}, "mean_difference": 0.01, "mean_absolute_difference_as_percent_of_the_mean_size": 0.6, "mean_absolute_difference_in_changes_between_members_as_percent_of_their_mean_size": 18.2}, "r²SCAN-D4 against ωB97M-V": {"on_each_member's_sign": {"agree": 3, "disagree": 0}, "on_each_pair's_order": {"agree": 3, "disagree": 0}, "mean_difference": 0.117, "mean_absolute_difference_as_percent_of_the_mean_size": 1.3, "mean_absolute_difference_in_changes_between_members_as_percent_of_their_mean_size": 36.4}, "B2GP-PLYP-D3(BJ) against ωB97M-V": {"on_each_member's_sign": {"agree": 3, "disagree": 0}, "on_each_pair's_order": {"agree": 3, "disagree": 0}, "mean_difference": 0.15, "mean_absolute_difference_as_percent_of_the_mean_size": 1.4, "mean_absolute_difference_in_changes_between_members_as_percent_of_their_mean_size": 12.1}, "CCSD(T) against ωB97M-V": {"on_each_member's_sign": {"agree": 3, "disagree": 0}, "on_each_pair's_order": {"agree": 3, "disagree": 0}, "mean_difference": 0.267, "mean_absolute_difference_as_percent_of_the_mean_size": 2.5, "mean_absolute_difference_in_changes_between_members_as_percent_of_their_mean_size": 10.1}}}, {"quantity": "the threshold at 0 K of dissociative attachment, with the electron on what remains, in eV", "methods_and_checks": ["A threshold is the least energy that an electron has to bring for the parts at rest, with no barrier or resonance calculated, and a negative one means that the step gives out energy. Single points in PySCF, in a triple-zeta basis with diffuse functions (quadruple zeta for CCSD(T)), on ωB97X-D3(BJ) structures, with a shared spin–orbit shift and, unless the value is vertical, zero-point energy. A member may never have been made. Each ion has the lowest form that any start reached. Other isomers weren't searched for, and may lie lower. Thresholds of attachment aren't checked against measurements."], "members": [{"member": "e⁻ + GeH2(OMe) → GeH2⁻ + OCH3", "ωB97M-V": 1.5, "PBE0-D3(BJ)": 1.41, "r²SCAN-D4": 1.37, "B2GP-PLYP-D3(BJ)": 1.68, "CCSD(T)": 1.6}, {"member": "e⁻ + GeH(OMe)2 → GeH(OMe)⁻ + OCH3", "ωB97M-V": 1.46, "PBE0-D3(BJ)": 1.38, "r²SCAN-D4": 1.38, "B2GP-PLYP-D3(BJ)": 1.63, "CCSD(T)": 1.58}, {"member": "e⁻ + Ge(OMe)3 → Ge(OMe)2⁻ + OCH3", "ωB97M-V": 1.19, "PBE0-D3(BJ)": 1.13, "r²SCAN-D4": 1.16, "B2GP-PLYP-D3(BJ)": 1.35, "CCSD(T)": 1.34}], "agreement": {"margin": 0.05, "all methods": {"on_each_member's_sign": {"agree": 3, "disagree": 0}, "on_each_pair's_order": {"agree": 2, "disagree": 0, "too_close_to_tell": 1}}, "PBE0-D3(BJ) against ωB97M-V": {"on_each_member's_sign": {"agree": 3, "disagree": 0}, "on_each_pair's_order": {"agree": 2, "disagree": 0, "too_close_to_tell": 1}, "mean_difference": -0.0767, "mean_absolute_difference_as_percent_of_the_mean_size": 5.5, "mean_absolute_difference_in_changes_between_members_as_percent_of_their_mean_size": 9.7}, "r²SCAN-D4 against ωB97M-V": {"on_each_member's_sign": {"agree": 3, "disagree": 0}, "on_each_pair's_order": {"agree": 2, "disagree": 0, "too_close_to_tell": 1}, "mean_difference": -0.08, "mean_absolute_difference_as_percent_of_the_mean_size": 5.8, "mean_absolute_difference_in_changes_between_members_as_percent_of_their_mean_size": 32.3}, "B2GP-PLYP-D3(BJ) against ωB97M-V": {"on_each_member's_sign": {"agree": 3, "disagree": 0}, "on_each_pair's_order": {"agree": 2, "disagree": 0, "too_close_to_tell": 1}, "mean_difference": 0.17, "mean_absolute_difference_as_percent_of_the_mean_size": 12.3, "mean_absolute_difference_in_changes_between_members_as_percent_of_their_mean_size": 6.5}, "CCSD(T) against ωB97M-V": {"on_each_member's_sign": {"agree": 3, "disagree": 0}, "on_each_pair's_order": {"agree": 2, "disagree": 0, "too_close_to_tell": 1}, "mean_difference": 0.123, "mean_absolute_difference_as_percent_of_the_mean_size": 8.9, "mean_absolute_difference_in_changes_between_members_as_percent_of_their_mean_size": 16.1}}}]}